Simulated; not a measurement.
{"formula": "Ti3TlC", "space_group": "Pm-3m", "property": "optical response and colour of a metal", "method": {"name": "r²SCAN", "program": "dft", "known_error": "In our tests on 21 metals, its reflectance near 633 nm missed the measured one by 4 percentage points in the median, but by 19 to 28 in copper, TiN and AuAl₂, and in an earlier test by 38 in VN."}, "notes": ["The spectrum is that of independent particles, without local fields or spin–orbit coupling. The free electrons' damping isn't calculated, but taken as 0.1 eV. The transitions between bands are smeared by 0.1 eV, and their lifetimes, which would smooth peaks and dips, are left out.", "A reflectance is a flat surface's at normal incidence, and the colour is that of its mirror reflection in daylight. They and ε are means over polarisations. The film is free-standing and has that mean ε, and the sunlight is AM1.5G. The sphere is far smaller than the wavelength, and a value for a range is a mean over photon energy. The dip is the lowest clear local minimum from 390 to 750 nm, and its place is only rough.", "These are the figures of the magnetic order that is given, and can change much with that order. The plasma energy and colour can be far off if the moments are false. Its magnetic order, with its orbitals, has less symmetry than the structure, and so adds to any difference between polarisations. Domains, or warmth, would average that part out.", "The lowest plasmon is taken as the first energy at which ε₁ rises through zero with an ε₂ under 2, or under 5 if that zero is sharp. The strongest peak of energy loss can lie far higher. Over 8 eV ε₁ often grazes zero, so the plasmon can be many eV wide, and another zero could have counted. Its energy hasn't been tested against measurement."], "caution": "The crystal's structure or ground state is in some doubt; see the notes after the results.", "values": {"unscreened_plasma_energy_of_free_electrons_eV": 2.35, "polarisation_of_plasmon_and_onset": "in the direction in which the crystal conducts best", "lowest_plasmon_eV": 9.54, "interband_onset_eV": null, "reflectance_percent": {"450 nm": 62, "550 nm": 51, "633 nm": 48, "650 nm": 47}, "permittivity_at_633_nm": {"ε1": 16, "ε2": 18}, "dip_in_reflectance": {"wavelength_nm": 740, "reflectance_percent": 42}, "interband_ε2": {"0.5 eV": 30, "0.75 eV": 29, "1 eV": 22, "1.25 eV": 19, "1.5 eV": 16, "2 eV": 19, "3 eV": 13, "5 eV": 15}, "colour_CIELAB": {"L*": 76, "a*": 1, "b*": -8, "C*": 8}, "sunlight_absorbed_by_an_opaque_piece_percent": 50, "daylight_through_a_10_nm_film_percent": 19, "width_of_hyperbolic_range_eV": null, "absorption_of_a_small_sphere_in_water_um2_per_um3": {"400 to 700 nm": 11, "700 to 1350 nm": 4.8}, "mean_interband_ε2_from_800_to_2500_nm": 23}, "structure": {"cell": {"a": 4.242}, "sites": [["Ti", "3c", 0, 0.5, 0.5], ["Tl", "1a", 0, 0, 0], ["C", "1b", 0.5, 0.5, 0.5]], "relaxed_in": "r²SCAN", "starting_structure": "a calculated one from the Materials Project"}, "ground_state": {"method": "r²SCAN", "program": "dft", "energy_above_hull_meV_per_atom": 15, "magnetic_order": "antiferromagnetic"}, "notes_on_the_results": {"notes": ["The free electrons' plasma energy is 2.35 eV (2.4 along a, 2.4 along b and 2.2 along c). The plasmon is given for light polarised in the direction in which the crystal conducts best. That polarisation's ε₁ first rises through zero at 0.41 eV, but with an ε₂ of 34 that is too damped to count as a plasmon. The lowest zero that is sharp, or has little loss, is the plasmon at 9.54 eV.", "Up to 8 eV, the mean ε₂ of the transitions between bands has local peaks of 34 at 0.6 eV, 31 at 2.6 eV and 20 at 5.2 eV. For light polarised in the direction in which the crystal conducts best, the ε₂ of the transitions between bands is already over 1 at 0.3 eV, the lowest energy that is looked at, so no onset is given. A clear window, in which it stays under 1 just above the plasmon, is looked for only where the plasmon lies under 5 eV.", "Between 0.5 and 5 eV, a small sphere of it in water absorbs with its most prominent peak at 4.84 eV, where its cross-section for each volume is 32 μm² per μm³ and ε is 2.5 + 13i. The sphere's plasmon needs ε₁ near −3.5 and a small ε₂.", "From 0.33 eV to 0.40 eV, ε₁ is negative for one polarisation and positive for another. But to count as hyperbolic it has to be larger in size than ε₂ in both, and no such range is 0.05 eV wide. Within that stretch it comes nearest at 0.35 eV, where ε is −12 + 39i along a and 7.6 + 29i along c.", "The order of its spins splits polarisations that the structure makes alike, so its contrast between polarisations and any hyperbolic range may owe something to that order, and aren't given as values.", "The remaining notes are on the crystal's structure and ground state.", "DFT often gives a metal weak moments that the real one lacks, so this one's may not be real."]}, "run_times": {"this_property": ["r²SCAN single point with independent-particle optics (10 atoms, 864 k-points, 77 empty bands, spin-polarised): 6.6 min on 16 vCPUs (AMD EPYC)."]}}